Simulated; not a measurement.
{"material": "amorphous Hf₅₃Sc₄₇ oxide", "nominal_atomic_percent": {"Hf": 19.17, "O": 63.83, "Sc": 17.0}, "how_its_cells_were_made": "The learned potential PET-MAD-S 1.6 cooled 6 melts of about 100 atoms (starting temperature 3900 to 4500 K) at 86 to 290 K/ps, with its pressure corrected to DFT's, to 45% of their starting temperature, and then to 300 K in a few ps. VASP, in r²SCAN+rVV10 without spin, then relaxed each glass's atoms and volume at 0 K. Springs kept the hot anions from pairing. So fast a quench leaves more disorder than a real glass has, and the composition may really crystallise or unmix.", "cells": 6, "density": {"method": "The volume that VASP's r²SCAN+rVV10 gave after the learned potential's quench.", "known_error": "It was 4% from the measured density (root mean square) in 45 oxide glasses and dense films.", "g_per_cm3": 7.03}, "thermal_conductivity": {"method": "Calculated by the harmonic theory of Allen and Feldman, in r²SCAN+rVV10 without spin, by our plane-wave PAW DFT code. That relaxed each cell's atoms again at its volume, to 0.003 eV/Å, and found its force constants by perturbation theory, at 500 eV and Γ. They were interpolated to 4×4×4 wavevectors, with the long-ranged forces of the Born charges. A mode's diffusivity sums its couplings to the others by the heat flux, and we gave that sum's delta function a Gaussian's standard deviation of 1.1 to 1.2 meV, which is four spacings of the lower half of the modes. The modes have Bose–Einstein statistics, and the structure is frozen at every temperature. Anharmonicity, the long free paths of sound waves, any electrons' heat and a film's interfaces are left out.", "known_error": "It usually reads low, and it failed its check on films. For about 55 bulk oxide glasses at room temperature, it gave a median 0.8 of the measured value, and 0.65 to 1.1 for eight in ten. About a quarter of those were measured as diffusivities, which we multiplied by our own heat capacities. For 19 oxide and nitride films the median was 0.8 too, but that range was 0.5 to 1.6, and it predicted the changes between one laboratory's films no better than assuming none. In–Zn and In–Ga–Zn oxides read 0.45 to 0.75, and no oxide of Hf or Zr could be checked. Other temperatures are nearly unchecked, and the cold values can be much lower still, as Si₃N₄'s was at 100 K.", "numerical_tests": "In tests on three to fourteen oxide cells each, other k-points, a higher cutoff or HSE06 moved the value at 300 K by under 2%. Twice the atoms moved Al₂O₃'s by 2%, and SiO₂'s by −1 ± 8%. VASP's force constants, with our own sum, agreed within 3% in two cells.", "at_300_k_w_per_m_k": 0.89, "its_standard_error_over_the_cells": 0.02, "by_cell_at_300_k_w_per_m_k": {"1": 0.821, "2": 0.888, "3": 0.945, "4": 0.92, "5": 0.932, "6": 0.836}, "thermal_diffusivity_at_300_k_mm2_per_s": 0.348, "by_temperature_w_per_m_k": {"100 K": 0.41, "150 K": 0.591, "200 K": 0.726, "250 K": 0.823, "300 K": 0.89, "400 K": 0.973, "500 K": 1.02, "600 K": 1.05}}, "minimum_thermal_conductivity": {"method": "Cahill and Pohl's formula, for comparison, with the speeds of sound from Voigt's averages of VASP's r²SCAN+rVV10 elastic constants. For those a learned potential proposed how the ions follow a strain.", "known_error": "For about 75 oxides and nitrides, the value at 300 K was a median 1.0 times the measured one, and 0.7 to 1.6 for eight in ten. Such cells' Young's moduli average about a fifth under the measured ones, so the speeds are probably a tenth low.", "longitudinal_and_transverse_speeds_km_per_s": [5.44, 2.84], "at_300_k_w_per_m_k": 1.0, "at_high_temperature_w_per_m_k": 1.2}, "thermodynamics": {"method": "Our harmonic sums over the same r²SCAN+rVV10 modes of our DFT code, at constant volume.", "known_error": "They weren't checked against measurements. They leave out anharmonicity, expansion, the glass transition and the configurational entropy.", "heat_capacity_j_per_g_k": {"100 K": 0.142, "150 K": 0.221, "200 K": 0.284, "250 K": 0.33, "300 K": 0.364, "400 K": 0.406, "500 K": 0.429, "600 K": 0.443}, "vibrational_entropy_at_300_k_j_per_k_and_mole_of_atoms": 19.2, "zero_point_energy_mev_per_atom": 68.1}, "vibrations": {"method": "Our sums over the same harmonic r²SCAN+rVV10 modes and Allen–Feldman diffusivities of our DFT code, with the cells pooled. A participation ratio is 1 where all atoms share a mode's energy equally.", "known_error": "They weren't checked against measurements. In four cells of various glasses, VASP's wavenumbers agreed within about 5 cm⁻¹ (root mean square). So small a cell describes the lowest band poorly, and overstates a localised mode's participation ratio.", "columns": ["per cent of the modes", "their mean diffusivity in mm²/s", "per cent of the conductivity at 300 K", "their mean participation ratio at Γ", "per cent of the infrared intensity at Γ, by the Born charges of every cell"], "by_wavenumber_per_cm": {"0 to 50": [1.3, 0.997, 5.0, 0.19, 0.1], "50 to 100": [6.6, 0.511, 12.6, 0.2, 0.8], "100 to 150": [9.0, 0.378, 12.5, 0.24, 1.4], "150 to 200": [8.2, 0.363, 10.6, 0.34, 2.7], "200 to 250": [7.9, 0.33, 9.0, 0.38, 6.4], "250 to 300": [7.9, 0.33, 8.5, 0.39, 10.6], "300 to 350": [8.6, 0.327, 8.7, 0.4, 15.6], "350 to 400": [8.4, 0.324, 7.9, 0.4, 16.7], "400 to 450": [8.1, 0.313, 6.8, 0.39, 12.7], "450 to 500": [7.6, 0.292, 5.6, 0.36, 12.2], "500 to 550": [6.9, 0.274, 4.3, 0.33, 8.1], "550 to 600": [5.4, 0.267, 3.0, 0.31, 4.5], "600 to 650": [4.2, 0.257, 2.0, 0.29, 2.9], "650 to 700": [3.6, 0.257, 1.6, 0.27, 1.9], "700 to 750": [3.0, 0.241, 1.1, 0.22, 1.5], "750 to 800": [2.1, 0.142, 0.4, 0.12, 1.0], "800 to 850": [1.0, 0.095, 0.1, 0.07, 0.8], "850 to 900": [0.2, 0.034, 0.0, 0.02, 0.2]}}, "dielectric_response": {"method": "Perturbation theory in r²SCAN+rVV10 by our DFT code, on a shifted 2×2×2 mesh, with the ions' part from the harmonic modes at Γ. One soft mode can dominate that part in a cell, so these are medians over every cell.", "known_error": "These weren't themselves checked against measurements. In 356 oxide cells both constants were a median 2% above those of a method in VASP, whose static constant erred by about 25% against measured oxides. That one was 1.6 to 1.8 times too high for five of nine films with much La or Zr, and only 0.4 to 0.6 of the four highest measured constants, those of Nb₂O₅, SrTa₂O₆, LaLuO₃ and a bismuth borate.", "electronic_dielectric_constant": 4.31, "static_dielectric_constant": 20.4, "mean_born_charges_e": {"Hf": 4.91, "O": -2.48, "Sc": 3.78}}, "notes_on_the_results": {"remarks": ["2 of the 6 melts showed Bragg peaks at first, and ended amorphous only when cooled again, faster."]}, "run_times": ["r²SCAN+rVV10 relaxation, perturbation theory with a field and Allen–Feldman sums in our DFT code, 6 runs (97 to 102 atoms): 649 to 909 s each on 16 vCPUs (AMD EPYC)."]}